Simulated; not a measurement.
{"formula": "PdPtGe2", "space_group": "P2_1/m", "property": "relaxed structure and formation energy", "method": {"name": "r²SCAN", "program": "our DFT code", "known_error": "On alloys and other crystals with few anions or none in our tests, it missed measured formation enthalpies by 0.05 eV per atom and volumes by 1.5% on average. Its competing phases and elements may have used any of our builds. Put on one zero, their energies agreed within 0.13 meV per atom in nine of ten, but about one magnetic run in fifty ended in another state."}, "notes": ["A learned potential took the relaxation's first steps, and DFT finished it. No distortion of lower symmetry was looked for, except any that an order of spins or orbitals brings, so the crystal may be unstable against one.", "The values with spin–orbit coupling rest on a further run, with no atom moved. All the others leave it out. In our tests on six compounds, our DFT code and VASP differed by 0.01 eV per atom on average in the coupling's effect on the formation energy.", "The hull is built from a list of measured and predicted phases of these elements, in the same method. Most of those were relaxed by a learned potential and then loosely by DFT, which in a few left the potential's cell as it was.", "In our tests the cohesive energies of 22 transition metals missed by 0.4 eV per atom on average, and a compound carries its elements' errors in proportion.", "The states at the Fermi level are averaged over about 0.1 eV.", "A label such as Ge1 counts that element's sites, in the structure's order.", "The formation energy is relative to fcc Pd (ferromagnetic in r²SCAN, unlike the real metal; the moments lower that metal by about 10 meV per Pd atom), fcc Pt and diamond Ge.", "Our list of phases has no other structure of this formula, so none was compared."], "structure": {"cell": {"a": 5.767, "b": 3.658, "c": 6.185, "beta": 90.17}, "sites": [["Pd", "2e", 0.0009, 0.25, 0.1909], ["Pt", "2e", 0.501, 0.25, 0.3047], ["Ge", "2e", 0.1904, 0.25, 0.5835], ["Ge", "2e", 0.6856, 0.25, 0.9161]], "relaxed_in": "r²SCAN", "before_relaxation": {"source": "a calculated one from the Open Quantum Materials Database", "space_group": "P2_1/m", "cell": {"a": 5.845, "b": 3.659, "c": 6.26, "beta": 90.14}, "sites": [["Pd", "2e", 0.0028, 0.25, 0.1904], ["Pt", "2e", 0.5022, 0.25, 0.3049], ["Ge", "2e", 0.1899, 0.25, 0.582], ["Ge", "2e", 0.6856, 0.25, 0.9176]]}}, "values": {"formation_energy_eV_per_atom": -0.463, "energy_above_hull_meV_per_atom": 0, "cohesive_energy_eV_per_atom": 4.85, "band_gap_eV": 0.0, "states_at_fermi_level_per_eV_per_atom": 0.26, "unenhanced_sommerfeld_coefficient_mJ_per_K2_per_mol_of_atoms": 0.61, "density_g_per_cm3": 11.37, "volume_Å3_per_atom": 16.31, "magnetic_order": "none", "formation_energy_with_spin_orbit_eV_per_atom": -0.446, "band_gap_with_spin_orbit_eV": 0.0, "states_at_fermi_level_with_spin_orbit_per_eV_per_atom": 0.26, "dimensions_of_bonding": 3, "is_polar": false, "nearest_neighbours_Å": {"Pd–Ge": 2.49, "Pt–Ge": 2.49}, "neighbours": {"Pd": "6 Ge (1 at 2.49, 2 at 2.55 and 3 at 2.66 Å), 2 Pt at 2.97 Å and 2 Pd at 2.99 Å", "Pt": "6 Ge at 2.49 to 2.64 Å, 2 Pd at 2.97 Å and 2 Pt at 3.03 Å", "Ge1": "3 Pt (1 at 2.49 and 2 at 2.64 Å) and 3 Pd (2 at 2.55 and 1 at 2.66 Å)", "Ge2": "3 Pd (1 at 2.49 and 2 at 2.66 Å) and 3 Pt (2 at 2.52 and 1 at 2.63 Å)"}, "shortest_distances_of_other_pairs_Å": {"Ge–Ge": 3.0}, "lowest_mixture_of_other_formulas": [{"formula": "PdPt3Ge4", "space_group": "Pm", "share_of_atoms": 0.5, "formation_energy_eV_per_atom": -0.467, "structure_is_from": "OQMD"}, {"formula": "Pd3PtGe4", "space_group": "Pm", "share_of_atoms": 0.5, "formation_energy_eV_per_atom": -0.44, "structure_is_from": "OQMD"}], "energy_above_that_mixture_meV_per_atom": -9}, "notes_on_the_results": {"notes": ["The relaxed crystal is itself among the listed phases, one from OQMD.", "No lower state came from starting with parallel spins.", "Its electrons could fill whole bands, but these overlap the next by at least 1.99 eV."]}, "run_times": {"relaxation_and_ground_state": ["The learned potential PET-MAD, first guess at the structure, which DFT may not use (8 atoms): 11 s on 4 vCPUs (Intel Xeon).", "Our DFT code, r²SCAN single point, 4 runs (8 atoms): from 10 s (72 k-points, spin-polarised) to 17 s (240 k-points, spin-polarised, light settings) on 4 vCPUs (AMD EPYC), summing to 52 s.", "Our DFT code, r²SCAN single point (8 atoms, 672 k-points): 10 s on 16 vCPUs (AMD EPYC).", "Our DFT code, r²SCAN relaxation, 2 runs (8 atoms): 13 s (294 k-points, 5 steps) and 18 s (672 k-points, 4 steps) on 16 vCPUs (AMD EPYC).", "Our DFT code, r²SCAN single point with band energies (8 atoms, 350 k-points, bands at 454 k-points): 11 s on 16 vCPUs (AMD EPYC).", "Our DFT code, r²SCAN single point with density of states (8 atoms, 160 k-points, 1,280-point k-mesh for the density of states): 8 s on 16 vCPUs (AMD EPYC).", "Our DFT code, r²SCAN+SOC single point with density of states (8 atoms, 160 k-points, 1,280-point k-mesh for the density of states): 34 s on 16 vCPUs (AMD EPYC).", "Together these used 29 vCPU-minutes."]}}